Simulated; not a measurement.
{"formula": "Ba2Zn3Ga", "space_group": "Cm", "property": "relaxed structure and formation energy", "method": {"name": "r²SCAN", "program": "dft", "known_error": "On alloys and other crystals with few anions or none in our tests, it missed measured formation enthalpies by 0.05 eV per atom and volumes by 1.5% on average. Its competing phases and elements may have used any of our builds. Put on one zero, their energies agreed within 0.13 meV per atom in nine of ten, but about one magnetic run in fifty ended in another state."}, "notes": ["DFT took every step of the relaxation. No distortion of lower symmetry was looked for, except any that an order of spins or orbitals brings, so the crystal may be unstable against one.", "The hull is built from a list of measured and predicted phases of these elements, in the same method. Most of those were relaxed by a learned potential and then loosely by DFT, which in a few left the potential's cell as it was.", "The states at the Fermi level are averaged over about 0.1 eV.", "A label such as Ba1 counts that element's sites, in the structure's order.", "The formation energy is relative to bcc Ba, hcp Zn and α-Ga."], "structure": {"cell": {"a": 12.418, "b": 4.44, "c": 7.748, "beta": 127.73}, "sites": [["Ba", "2a", 0, 0, 0], ["Ba", "2a", 0.1132, 0, 0.6119], ["Zn", "2a", 0.358, 0, 0.1941], ["Zn", "2a", 0.3654, 0, 0.5351], ["Zn", "2a", 0.7504, 0, 0.4053], ["Ga", "2a", 0.7433, 0, 0.0679]], "relaxed_in": "r²SCAN", "before_relaxation": {"source": "a calculated one from the Alexandria database", "space_group": "Cm", "cell": {"a": 12.445, "b": 4.498, "c": 7.814, "beta": 128.19}, "sites": [["Ba", "2a", 0, 0, 0], ["Ba", "2a", 0.1123, 0, 0.6122], ["Zn", "2a", 0.364, 0, 0.1946], ["Zn", "2a", 0.3683, 0, 0.5395], ["Zn", "2a", 0.743, 0, 0.4043], ["Ga", "2a", 0.7406, 0, 0.066]]}}, "values": {"formation_energy_eV_per_atom": -0.305, "energy_above_hull_meV_per_atom": 22, "cohesive_energy_eV_per_atom": 2.19, "band_gap_eV": 0.0, "states_at_fermi_level_per_eV_per_atom": 0.45, "unenhanced_sommerfeld_coefficient_mJ_per_K2_per_mol_of_atoms": 1.06, "density_g_per_cm3": 5.31, "volume_Å3_per_atom": 28.16, "magnetic_order": "none", "dimensions_of_bonding": 3, "is_polar": true, "nearest_neighbours_Å": {"Zn–Ga": 2.49, "Zn–Zn": 2.49, "Ba–Ga": 3.52, "Ba–Zn": 3.53}, "neighbours": {"Ba1": "3 Ga (2 at 3.52 and 1 at 3.53 Å), 9 Zn at 3.54 to 3.84 Å and 6 Ba at 4.02 to 4.44 Å", "Ba2": "9 Zn at 3.53 to 3.75 Å, 3 Ga (2 at 3.61 and 1 at 3.90 Å) and 6 Ba at 4.02 to 4.44 Å", "Zn1": "2 Ga at 2.49 Å, 1 Zn at 2.59 Å and 6 Ba at 3.58 to 3.72 Å [2 more Zn at 3.47 Å]", "Zn2": "3 Zn (2 at 2.49 and 1 at 2.59 Å), 6 Ba at 3.53 to 3.84 Å and 2 Ga at 3.69 Å", "Zn3": "2 Zn at 2.49 Å, 1 Ga at 2.56 Å and 6 Ba at 3.54 to 3.75 Å [2 more Zn at 3.47 Å]", "Ga": "3 Zn (2 at 2.49 and 1 at 2.56 Å) and 6 Ba at 3.52 to 3.90 Å [2 more Zn at 3.69 Å]"}, "lowest_mixture_of_other_formulas": [{"formula": "BaZn5", "space_group": "Cmcm", "share_of_atoms": 0.49, "formation_energy_eV_per_atom": -0.26, "structure_is_from": "the Materials Project"}, {"formula": "Ba8Ga7", "space_group": "P2_13", "share_of_atoms": 0.357, "formation_energy_eV_per_atom": -0.468, "structure_is_from": "the Materials Project"}, {"formula": "Ba2Zn3", "space_group": "Immm", "share_of_atoms": 0.153, "formation_energy_eV_per_atom": -0.215, "structure_is_from": "Alexandria"}], "energy_above_that_mixture_meV_per_atom": 22}, "notes_on_the_results": {"notes": ["Another structure of this formula, one built by analogy with a form of Ca₂Zn₃Ga, in space group Cm too but with its atoms arranged differently, lies 8 meV per atom above the crystal.", "No lower state came from starting with parallel or opposed spins."]}, "run_times": {"relaxation_and_ground_state": ["The learned potential PET-MAD, first guess at the structure, which DFT may not use (6 atoms): 10 s on 4 vCPUs (AMD EPYC).", "r²SCAN single point, 18 runs (6 atoms): from 15 s (192 k-points, light settings) to 40 s (540 k-points) on 4 vCPUs (AMD EPYC), summing to 7.9 min.", "r²SCAN single point, 8 runs (12 atoms, spin-polarised, light settings): from 7 s (120 k-points) to 17 s (96 k-points) on 16 vCPUs (AMD EPYC), summing to 99 s.", "r²SCAN relaxation, 2 runs (6 atoms, 240 k-points): 12 s (5 steps) and 22 s (9 steps) on 16 vCPUs (AMD EPYC).", "r²SCAN relaxation (6 atoms, 96 k-points, 4 steps): 21 s on 4 vCPUs (AMD EPYC).", "r²SCAN single point with band energies (6 atoms, 288 k-points, bands at 362 k-points): 15 s on 16 vCPUs (AMD EPYC).", "Together these used 73 vCPU-minutes."]}}